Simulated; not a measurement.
{"formula": "Fr2TlAgI6", "space_group": "Fm-3m", "property": "electric field gradients and quadrupole couplings", "method": {"name": "r²SCAN+rVV10", "program": "dft", "known_error": "In our tests on 74 crystals, 83 quadrupole couplings of various elements lay typically 10% from the measured ones, and within 25% four times in five, though small ones can be far off."}, "notes": ["The gradients are for atoms at rest. Vzz is the tensor's principal value of largest size. A coupling is the size of eQVzz/h, for the isotope's tabulated quadrupole moment Q (Stone, IAEA, INDC(NDS)-0833, 2021).", "Spin–orbit coupling is left out, which can move the gradients at and beside Tl and I. In our tests it moved some heavy elements' by next to nothing, and Bi's in Bi₂Se₃ by over half.", "The remaining notes are on the crystal's structure and ground state.", "Nearly all the compounds of Fr from which the hull is built are copies of like elements' compounds, so a missing competing phase is likelier than usual.", "r²SCAN+rVV10 puts Cu's and Ag's filled d levels too high, so such a compound's gap is typically 1 to 2 eV too narrow, and can close."], "structure": {"cell": {"a": 11.898}, "sites": [["Fr", "8c", 0.25, 0.25, 0.25], ["Tl", "4a", 0, 0, 0], ["Ag", "4b", 0.5, 0.5, 0.5], ["I", "24e", 0.2546, 0, 0]], "relaxed_in": "r²SCAN+rVV10", "starting_structure": "a guess, made by putting other elements into another crystal's structure, with its cell estimated from like compounds, by learned potentials and a fit to DFT's volumes"}, "values": {"sites": {"Fr": {"Vzz_1e21_V_per_m2": 0.0}, "Tl": {"Vzz_1e21_V_per_m2": 0.0}, "Ag": {"Vzz_1e21_V_per_m2": 0.0}, "I": {"Vzz_1e21_V_per_m2": 55.8, "asymmetry": 0.0, "Vzz_axis": "along ⟨100⟩ (along its bonds to Ag and Tl)", "isotope": "127I", "quadrupole_coupling_size_MHz": 928, "highest_NQR_line_MHz": 278}}}, "ground_state": {"method": "r²SCAN+rVV10", "program": "dft", "energy_above_hull_meV_per_atom": 9, "magnetic_order": "none"}, "notes_on_the_results": {"notes": ["Among the atoms of I, Vzz lies along 3 different directions.", "By Löwdin's projections, I's p orbital along the axis of Vzz holds 1.54 electrons, and the two across it 1.93 each on average. These counts move charge from anions to cations, so they compare only between sites with like neighbours, and to about 0.03 electron. In our tests such counts followed large changes of a gradient, but not always those of about 10%."]}, "run_times": {"this_property": ["r²SCAN+rVV10 single point with electric field gradients, 2 runs (10 atoms): 17 s (8×8×8 k-mesh) and 31 s (1,024 k-points) on 16 vCPUs (Intel Xeon).", "r²SCAN+rVV10 single point (10 atoms, 6×6×6 k-mesh): 74 s on 4 vCPUs (Intel Xeon).", "Together these used 18 vCPU-minutes."]}}